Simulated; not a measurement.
{"formula": "BaZrPd2Sb2", "space_group": "P-3m1", "property": "electron–phonon coupling and superconductivity", "method": {"name": "An attempt at harmonic phonons and their coupling to the electrons by linear response in r²SCAN, without spin–orbit coupling", "program": "dft", "known_error": "In our tests, several metals that have been made had an imaginary phonon in PBEsol, and of the 48 that didn't, three had one in r²SCAN."}, "notes": ["The second relaxation and the linear response have no dispersion forces."], "values": {"electron_phonon_coupling_lambda": null, "superconducting_temperature_K": null}, "structure": {"cell": {"a": 4.567, "c": 8.155}, "sites": [["Ba", "1a", 0, 0, 0], ["Zr", "1b", 0, 0, 0.5], ["Pd", "2d", "1/3", "2/3", 0.3605], ["Sb", "2d", "1/3", "2/3", 0.7209]], "relaxed_in": "r²SCAN+rVV10", "starting_structure": "a calculated one from the Alexandria database"}, "ground_state": {"method": "r²SCAN+rVV10", "program": "dft", "energy_above_hull_meV_per_atom": 0, "magnetic_order": "none"}, "notes_on_the_results": {"notes": ["No value is given. In r²SCAN it has an imaginary harmonic phonon, of 2.3i meV at Γ. The crystal may distort, or be held by its atoms' own motion, or the functional may be wrong. A mode this small can also come from too few k-points. In that phonon, Pd has 66% of the atoms' mean square displacement and Sb 27%. That displacement is 100% along c. Of the mean square motion between Pd and its nearest neighbours (Sb and Zr), 25% is along the bonds and the rest across them. The interpolated phonons have a larger imaginary one, of 4.1i meV, which may be a real instability or the interpolation's fault. For the linear response, the crystal was first relaxed again in r²SCAN, where its volume is 1.6% larger."]}, "run_times": {"this_property": ["r²SCAN single point, 2 runs (6 atoms): 6 s (75 k-points) and 23 s (726 k-points) on 4 vCPUs (Intel Xeon).", "r²SCAN relaxation (6 atoms, 320 k-points, 5 steps): 19 s on 4 vCPUs (Intel Xeon).", "r²SCAN DFPT electron–phonon coupling with its ground state, Boltzmann resistivity and Eliashberg equations, completed despite an imaginary phonon (6 atoms, 243 k-points, 9-point q-mesh, 4,608-point fine k- and q-mesh): 19 min on 60 vCPUs (Intel Xeon).", "Together these used 19 vCPU-hours."]}}